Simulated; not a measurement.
{"material": "amorphous SiO₂/largely crystalline HfO₂ with an oxide layer of 75% V and 25% Ca", "family": "dipole layers between amorphous silica and largely crystalline hafnia", "design": {"dopant": "Ca", "codopant": "V", "share": 75}, "added_cations_1e14_per_cm2": {"Ca": 1.81, "V": 5.44}, "method": "Learned potentials made this structure. NEP89 quenched the two films, and PET-MAD relaxed them, and then, with every mass set to 25 u, melted the middle of the stack at 5000 K, held it at 3200 K for 4.5 ps, cooled it to 1400 K in 9 ps and then to 100 K, and relaxed it. r²SCAN at 500 eV (PAW, Γ point, dipole correction) then relaxed it for up to 12 steps, towards 0.12 eV/Å. Atoms tagged 0 stayed where the potentials put them, and those tagged 2 moved as one body. The undoped stacks' and crystalline oxides' values were calculated beforehand in the DFT code, with the same PAW files. A threshold shift is the vacuum step of a blank, which is the same stack with a layer of HfO₂, less this stack's.", "check_against_measurements": "This method missed its check: for six elements, differences between mean shifts were 0.32 V off, where 0.25 was allowed and predicting no change gives 0.44. That supports a large change's direction, and not its size. The other quantities are unchecked. No measured shift was compared for Ca. No measured shift was compared for V.", "limits": "There is no silicon channel, gate metal or fixed charge, and the layer was put at the interface by hand. The potentials have no explicit long-range electrostatics. PET-MAD's energies favour large dipoles more than r²SCAN's do, so it probably exaggerates differences between layers. The slab's free faces can set its gap. The melt's height is fixed by an assumed volume for each oxide, which the added thickness mostly repeats.", "note": "This is one small glass. Its step scatters from glass to glass by 0.6 to 1.2 V, depending on the layer, so only the mean of many is a prediction. A state's shares are as the DFT code divides it among the atoms, and another division would give other shares.", "zero_of_the_shifts": "The blank only adds HfO₂ to HfO₂, which should shift nothing, yet its vacuum step lies 0.26 ± 0.05 V from that of the stack with no layer, for an unknown cause. So the zero of these shifts is unsure by about that much, and those from the blank were mostly more negative than the measured ones.", "threshold_shift_of_all_cells_V": {"mean": -0.392, "standard_error": 0.072, "cells": 125, "mean_from_the_stack_with_no_layer": -0.116}, "r2SCAN": {"vacuum_step_hafnia_less_silica_eV": -1.187, "slab_gap_eV": 1.726, "highest_filled_state_shares": {"O": 0.95, "Si": 0.0, "Hf": 0.05, "V": 0.0, "Ca": 0.0}, "lowest_empty_state_shares": {"O": 0.26, "Si": 0.01, "Hf": 0.01, "V": 0.72, "Ca": 0.0}, "threshold_shift_V": -0.671, "largest_force_left_eV_per_angstrom": 0.083, "dopants": {"Ca": {"effective_coordination_number": 5.2, "oxygen_bond_angstrom": 2.42, "share_of_its_oxygens_on_Si": 0.56, "share_of_its_oxygens_on_Hf": 0.44}, "V": {"effective_coordination_number": 3.91, "oxygen_bond_angstrom": 1.719, "share_of_its_oxygens_on_Si": 0.25, "share_of_its_oxygens_on_Hf": 0.67}}, "Si_O_Si_bridges": 43, "oxygens_on_one_Si": 10, "O_O_bonds": 0}, "structure_from_the_learned_potentials": {"cell_angstrom": [10.5, 10.5, 30.0], "elements": "O O Si O Si O O O O O Si Si O O O O O O O Si O O Si O O O O O Si O O O O Si O Si O Si O O Si O O O Si O O O Si O Si Si Si Si Si O O O O O O O O O Si Si Si Si O Si O Si Hf O O O Hf Hf O O O O O O Hf Hf O O O O O O O O O O O O O O O Hf Hf O O Hf Hf O O Hf Hf O O O Hf O O Hf Hf Hf O Hf O O O O O Hf O O Hf Hf O Hf O O O O Hf Hf O O Hf Hf O O V O V Ca O O O O O V V O V O O O O V Ca O O O O", "tags": "0001001101111000001110110011010100000101011001001011111111001111100000001122122121212221211112212222221121111222212211221121211222112111121211121111111111111111111111111", "positions_angstrom": [[3.497, 2.172, 6.444], [4.709, 10.22, 8.771], [0.591, 2.062, 8.806], [7.388, 2.554, 9.268], [2.102, 1.363, 6.454], [1.678, 7.81, 5.346], [0.665, 2.274, 10.398], [2.866, 3.471, 11.053], [9.574, 1.588, 8.462], [10.1, 9.951, 15.263], [6.848, 3.92, 9.874], [8.368, 5.779, 11.574], [5.508, 3.835, 10.789], [1.025, 2.388, 5.788], [9.637, 4.157, 6.537], [4.038, 8.484, 5.998], [7.383, 0.137, 8.413], [5.687, 0.768, 6.604], [2.215, 9.35, 15.29], [4.123, 4.438, 11.366], [9.489, 6.553, 10.707], [10.448, 8.305, 9.079], [4.712, 0.987, 9.803], [8.058, 4.358, 10.888], [1.365, 6.654, 7.726], [8.922, 6.267, 8.157], [7.717, 8.056, 9.514], [2.372, 7.885, 9.999], [2.509, 8.99, 6.104], [8.412, 0.733, 10.859], [2.26, 10.498, 5.579], [3.393, 0.839, 10.717], [4.19, 7.248, 8.375], [8.236, 1.189, 9.281], [9.948, 6.637, 5.811], [6.011, 10.142, 7.745], [7.526, 5.428, 6.117], [3.881, 7.281, 9.942], [5.747, 3.474, 6.519], [1.724, 1.48, 12.568], [4.978, 2.168, 7.058], [5.17, 9.392, 15.142], [8.836, 5.867, 13.107], [4.911, 2.234, 8.701], [9.001, 5.64, 6.666], [5.097, 8.14, 10.561], [5.216, 6.1, 6.479], [1.629, 1.094, 8.002], [8.322, 6.693, 14.404], [0.963, 3.523, 8.166], [2.557, 8.593, 13.836], [9.167, 7.335, 9.325], [3.15, 0.702, 12.327], [1.459, 2.899, 11.677], [6.682, 7.955, 10.771], [3.837, 5.865, 10.686], [4.204, 4.56, 12.989], [0.824, 3.872, 12.754], [6.573, 4.87, 8.572], [2.074, 9.091, 7.657], [2.978, 9.624, 12.683], [5.89, 0.887, 10.936], [7.11, 0.364, 13.424], [4.228, 1.442, 13.262], [7.132, 0.244, 11.78], [6.244, 4.941, 6.964], [4.938, 7.596, 7.006], [1.471, 7.997, 8.652], [6.199, 8.6, 7.279], [1.042, 6.544, 6.128], [1.518, 5.007, 5.844], [0.704, 3.779, 6.563], [9.927, 9.541, 20.496], [2.8, 0.669, 19.008], [6.331, 6.601, 22.839], [9.831, 4.078, 22.649], [4.81, 1.264, 19.286], [8.081, 5.486, 23.131], [8.076, 9.365, 24.585], [8.078, 10.29, 21.022], [6.331, 4.077, 22.647], [8.078, 4.905, 20.87], [2.83, 6.6, 22.84], [7.584, 9.587, 16.079], [4.58, 5.486, 23.131], [1.079, 0.238, 23.117], [8.084, 6.926, 24.651], [8.284, 1.12, 17.433], [9.83, 1.357, 22.831], [9.597, 7.266, 15.213], [7.517, 5.575, 15.259], [1.219, 2.913, 19.985], [4.628, 5.4, 21.007], [4.578, 9.366, 24.589], [4.58, 6.925, 24.654], [9.361, 2.809, 19.201], [6.327, 9.329, 22.635], [4.578, 4.112, 24.6], [9.83, 6.603, 22.829], [4.578, 1.67, 24.646], [9.83, 9.332, 22.633], [6.331, 8.075, 24.221], [6.182, 4.135, 20.572], [4.551, 0.132, 20.986], [2.83, 9.326, 22.635], [4.394, 3.12, 14.348], [9.999, 4.441, 20.305], [1.152, 5.237, 21.095], [5.112, 7.125, 17.23], [1.079, 5.486, 23.13], [9.83, 8.074, 24.216], [1.081, 4.112, 24.602], [1.08, 1.669, 24.648], [8.782, 8.78, 18.984], [2.83, 8.075, 24.222], [2.829, 1.353, 22.829], [5.551, 4.827, 18.698], [6.318, 9.193, 20.488], [9.83, 2.819, 24.229], [6.33, 2.819, 24.227], [3.056, 8.443, 18.329], [2.756, 9.384, 20.317], [8.079, 4.112, 24.603], [6.755, 2.342, 19.619], [2.828, 4.076, 22.646], [2.07, 6.743, 16.435], [5.944, 10.234, 18.849], [4.578, 0.237, 23.115], [1.075, 6.925, 24.651], [6.33, 1.353, 22.833], [3.67, 8.008, 16.355], [2.855, 4.268, 20.396], [8.079, 1.67, 24.649], [1.31, 6.953, 18.385], [4.339, 8.208, 20.614], [10.377, 5.634, 18.802], [1.005, 8.224, 20.025], [1.078, 9.365, 24.588], [4.781, 6.846, 19.169], [8.08, 0.24, 23.116], [0.306, 8.483, 17.166], [6.574, 7.384, 19.837], [9.16, 9.764, 17.404], [2.83, 2.819, 24.225], [1.087, 7.864, 13.721], [6.92, 6.532, 11.483], [7.971, 2.449, 18.358], [2.846, 5.962, 19.24], [4.576, 3.856, 17.545], [0.694, 2.25, 14.593], [7.29, 7.911, 14.082], [7.635, 3.757, 17.291], [10.408, 0.266, 18.817], [4.466, 2.893, 20.518], [5.132, 2.242, 17.441], [1.206, 1.527, 18.844], [0.414, 8.516, 15.38], [1.123, 0.089, 21.036], [7.712, 3.853, 15.504], [4.566, 4.497, 15.999], [3.573, 7.422, 14.255], [6.485, 2.977, 14.774], [7.106, 9.144, 11.724], [6.738, 9.499, 14.645], [2.122, 5.468, 14.225], [1.064, 2.016, 17.328], [2.566, 3.275, 14.906], [3.094, 3.664, 18.303], [9.168, 3.291, 15.03]]}, "structure_after_r2SCAN": {"cell_angstrom": [10.5, 10.5, 30.0], "elements": "O O Si O Si O O O O O Si Si O O O O O O O Si O O Si O O O O O Si O O O O Si O Si O Si O O Si O O O Si O O O Si O Si Si Si Si Si O O O O O O O O O Si Si Si Si O Si O Si Hf O O O Hf Hf O O O O O O Hf Hf O O O O O O O O O O O O O O O Hf Hf O O Hf Hf O O Hf Hf O O O Hf O O Hf Hf Hf O Hf O O O O O Hf O O Hf Hf O Hf O O O O Hf Hf O O Hf Hf O O V O V Ca O O O O O V V O V O O O O V Ca O O O O", "tags": "0001001101111000001110110011010100000101011001001011111111001111100000001122122121212221211112212222221121111222212211221121211222112111121211121111111111111111111111111", "positions_angstrom": [[3.497, 2.172, 6.444], [4.709, 10.22, 8.771], [0.591, 2.062, 8.806], [7.392, 2.554, 9.279], [2.102, 1.363, 6.454], [1.678, 7.81, 5.346], [0.678, 2.274, 10.401], [2.87, 3.508, 11.022], [9.574, 1.588, 8.462], [10.291, 10.135, 15.101], [6.854, 3.925, 9.872], [8.371, 5.79, 11.569], [5.509, 3.833, 10.771], [1.025, 2.388, 5.788], [9.637, 4.157, 6.537], [4.038, 8.484, 5.998], [7.383, 0.137, 8.413], [5.687, 0.768, 6.604], [2.37, 9.446, 15.129], [4.132, 4.458, 11.337], [9.492, 6.552, 10.698], [10.448, 8.305, 9.079], [4.73, 0.998, 9.784], [8.054, 4.365, 10.896], [1.365, 6.654, 7.726], [8.922, 6.267, 8.157], [7.727, 8.073, 9.523], [2.373, 7.894, 9.998], [2.509, 8.99, 6.104], [8.443, 0.726, 10.843], [2.26, 10.498, 5.579], [3.407, 0.929, 10.675], [4.19, 7.248, 8.375], [8.236, 1.189, 9.281], [9.948, 6.637, 5.811], [6.011, 10.142, 7.745], [7.526, 5.428, 6.117], [3.884, 7.303, 9.936], [5.747, 3.474, 6.519], [1.797, 1.509, 12.566], [4.978, 2.168, 7.058], [5.268, 9.504, 15.098], [8.849, 5.888, 13.098], [4.911, 2.234, 8.701], [9.001, 5.64, 6.666], [5.1, 8.156, 10.556], [5.216, 6.1, 6.479], [1.629, 1.094, 8.002], [8.432, 6.806, 14.368], [0.963, 3.523, 8.166], [2.719, 8.643, 13.698], [9.169, 7.338, 9.321], [3.231, 0.772, 12.285], [1.483, 2.917, 11.668], [6.682, 7.973, 10.771], [3.849, 5.885, 10.666], [4.238, 4.592, 12.953], [0.865, 3.886, 12.757], [6.573, 4.87, 8.572], [2.074, 9.091, 7.657], [3.149, 9.678, 12.56], [5.911, 0.894, 10.91], [7.184, 0.437, 13.383], [4.327, 1.512, 13.199], [7.156, 0.266, 11.749], [6.244, 4.941, 6.964], [4.938, 7.596, 7.006], [1.471, 7.997, 8.652], [6.199, 8.6, 7.279], [1.042, 6.544, 6.128], [1.518, 5.007, 5.844], [0.704, 3.779, 6.563], [10.128, 9.678, 20.315], [2.972, 0.81, 18.807], [6.527, 6.777, 22.644], [10.027, 4.254, 22.454], [4.97, 1.422, 19.077], [8.277, 5.662, 22.936], [8.273, 9.541, 24.39], [8.277, 10.457, 20.815], [6.527, 4.253, 22.452], [8.264, 5.053, 20.665], [3.026, 6.776, 22.645], [7.743, 9.676, 15.951], [4.776, 5.663, 22.936], [1.275, 0.414, 22.922], [8.28, 7.102, 24.456], [8.461, 1.227, 17.263], [10.026, 1.534, 22.636], [9.732, 7.466, 15.06], [7.712, 5.745, 15.35], [1.418, 3.044, 19.841], [4.838, 5.554, 20.816], [4.774, 9.542, 24.394], [4.777, 7.101, 24.459], [9.567, 2.924, 19.056], [6.524, 9.505, 22.44], [4.775, 4.288, 24.405], [10.027, 6.78, 22.634], [4.774, 1.846, 24.45], [10.027, 9.508, 22.438], [6.527, 8.252, 24.026], [6.373, 4.267, 20.388], [4.743, 0.305, 20.786], [3.026, 9.503, 22.44], [4.521, 3.172, 14.306], [10.18, 4.592, 20.12], [1.332, 5.399, 20.9], [5.3, 7.221, 17.066], [1.275, 5.662, 22.935], [10.027, 8.25, 24.021], [1.277, 4.288, 24.407], [1.276, 1.846, 24.453], [9.011, 8.865, 18.818], [3.026, 8.251, 24.027], [3.026, 1.529, 22.634], [5.739, 4.966, 18.52], [6.504, 9.375, 20.302], [10.026, 2.996, 24.034], [6.526, 2.995, 24.032], [3.248, 8.598, 18.158], [2.949, 9.527, 20.14], [8.275, 4.288, 24.408], [6.928, 2.455, 19.454], [3.025, 4.252, 22.451], [2.256, 6.826, 16.311], [6.12, 10.399, 18.648], [4.775, 0.413, 22.92], [1.272, 7.101, 24.456], [6.526, 1.529, 22.638], [3.865, 8.113, 16.218], [3.036, 4.432, 20.228], [8.276, 1.846, 24.454], [1.496, 7.079, 18.226], [4.538, 8.371, 20.448], [10.569, 5.746, 18.592], [1.208, 8.366, 19.867], [1.275, 9.541, 24.392], [4.986, 6.996, 19.018], [8.276, 0.416, 22.921], [0.513, 8.637, 16.999], [6.772, 7.567, 19.655], [9.335, 9.872, 17.256], [3.026, 2.995, 24.03], [1.234, 7.96, 13.588], [6.93, 6.553, 11.481], [8.171, 2.538, 18.227], [3.04, 6.128, 19.088], [4.737, 4.024, 17.376], [0.814, 2.295, 14.612], [7.354, 7.974, 14.016], [7.752, 3.845, 17.204], [10.57, 0.398, 18.634], [4.65, 3.048, 20.324], [5.244, 2.389, 17.204], [1.375, 1.657, 18.716], [0.576, 8.682, 15.222], [1.316, 0.268, 20.823], [7.878, 4.004, 15.426], [4.694, 4.688, 15.843], [3.739, 7.485, 14.124], [6.66, 3.193, 14.603], [7.084, 9.171, 11.728], [6.837, 9.567, 14.567], [2.258, 5.523, 14.223], [1.227, 2.165, 17.2], [2.711, 3.317, 14.889], [3.258, 3.841, 18.146], [9.35, 3.458, 14.997]]}, "run_times": ["melt and quench of 2 cells with the learned potential PET-MAD, 64 runs (169 atoms): 3,159 to 12,857 s each on 4 vCPUs (AMD EPYC, Intel Xeon).", "r²SCAN relaxation, 128 runs (169 atoms): 112 to 1,063 s each on 16 vCPUs (AMD EPYC, Intel Xeon).", "HSE06 single point, 4 runs (169 atoms): 953 to 1,256 s each on 16 vCPUs (AMD EPYC, Intel Xeon)."]}